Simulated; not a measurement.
{"formula": "Na4Sc3TcO8", "space_group": "R-3m", "property": "refractive index and optical absorption", "method": {"name": "r²SCAN by independent particles, moved to HSE06's gap, without excitons, local fields, phonons or spin–orbit coupling", "program": "dft", "known_error": "We have no test on magnets, and in our tests on 54 other crystals with direct gaps over 1.2 eV, it missed the refractive index measured below the gap by 3% on average."}, "notes": ["The onsets share the error of HSE06's gap. In our one test on a magnet of a 4d or 5d metal HSE06's gap was about 2 eV wider than the measured one, and in 44 magnetic insulators of 3d metals it missed by 0.7 eV on average.", "The remaining notes are on the crystal's structure and ground state.", "r²SCAN can choose the wrong magnetic order, or give one to a crystal that really has none."], "caution": "Some of these results are doubtful; see the notes after them.", "values": {"refractive_index_at_long_wavelengths": 1.98, "electronic_permittivity": 3.92, "refractive_index_at_589_nm": 2.42, "refractive_index_at_589_nm_by_polarisation": {"across c": 2.65, "along c": 1.95}, "birefringence_at_long_wavelengths": 0.249, "birefringence_at_589_nm": 1.285, "abbe_number": null, "onset_of_direct_absorption_at_1_per_μm_eV": 2.01, "onset_above_band_gap_eV": 0.18, "onset_of_direct_absorption_at_10_per_μm_eV": 2.09, "direct_absorption_at_589_nm_per_μm": 15, "efficiency_of_an_ideal_solar_cell_0.5_μm_thick_by_direct_absorption_percent": 10.1}, "structure": {"cell": {"a": 6.253, "c": 16.226}, "sites": [["Na", "3a", 0, 0, 0], ["Na", "9e", 0.5, 0, 0], ["Sc", "9d", 0.5, 0, 0.5], ["Tc", "3b", 0, 0, 0.5], ["O", "6c", 0, 0, 0.2344], ["O", "18h", 0.1667, 0.8333, 0.5699]], "relaxed_in": "r²SCAN", "starting_structure": "a calculated one from the Alexandria database"}, "ground_state": {"method": "r²SCAN", "program": "dft", "energy_above_hull_meV_per_atom": 56, "magnetic_order": "antiferromagnetic"}, "notes_on_the_results": {"notes": ["Every transition is moved up by 1.45 eV, which makes the least direct gap 2.00 eV, as in HSE06. The band gap in HSE06 is 1.83 eV, and without phonons nothing is absorbed between the two. The calculated cell, of 32 atoms, is nearly 8 copies of a smaller one, whose bands it folds together, so the least direct gap here may be an indirect gap of that smaller cell.", "The transition across r²SCAN's least direct gap is forbidden or nearly so: its Kane energy 2|p|²/m is under 0.01 eV. No transition at that point up to 3.0 eV higher has a mean Kane energy of 1 eV. But absorption is strong just above that gap, so the transition across the least direct gap doesn't describe the edge.", "Some polarisation reaches 1 per μm at 2.00 eV, and each has done so by 2.92 eV. But they don't all reach it at once until 3.51 eV. By axis, it is first reached at 2.00 eV across c and 2.12 eV along c.", "Up to 9 eV, the mean ε₂, smoothed by 0.1 eV, has 6 peaks, of which the lowest in energy and the most prominent are 1.5 at 2.1 eV, 1.2 at 3.7 eV, 2.1 at 6.2 eV and 5.2 at 8.4 eV.", "Light of 589 nm lies above the direct gap, so the index there is the real part of a complex one, which we haven't tested and which can change fast with the wavelength. The mean index doesn't rise from 656 nm to 486, where it is 2.14 and 1.97, so it has no Abbe number.", "Sunlight (AM1.5G) offers 18.8 mA/cm² above the band gap of 1.83 eV, of which a film 500 nm thick on a mirror, with no reflection at its front, absorbs 7.2 by direct transitions. With only the radiative loss of a perfect absorber with that gap, a film's efficiency would be 10.1%. That is as uncertain as the absorption near the edge.", "The shift exceeds the gap that it corrects, so the strength of the absorption near the edge is uncertain. Where that absorption is strong, the index is uncertain too, even at long wavelengths. In a magnet one shift for all transitions is crude, and those within an ion's own shell, which colour many such crystals, are missing. Its magnetic order, with its orbitals, has less symmetry than the given structure, and so adds to any difference between polarisations. Domains, or warmth, would average that part out.", "The order of its spins splits polarisations that the given structure makes alike, so the spread of the onsets is unsure, and the birefringence may owe something to that order.", "HSE06 can hold up moments and open a false gap in a compound of a 4d or 5d metal that is really a metal, as many ruthenates and molybdates are.", "The remaining notes are on the crystal's structure and ground state.", "A distortion to a lower symmetry shifts atoms by up to 0.03 Å, which is averaged out in the structure that is given.", "Without a U, the gap in r²SCAN of a compound with moments on an open d shell can be several times too narrow."]}, "run_times": {"this_property": ["HSE06 single point with band energies (32 atoms, 24 k-points, bands at 4 k-points, spin-polarised): 6.2 min on 16 vCPUs (Intel Xeon).", "r²SCAN single point with independent-particle optics (32 atoms, 108 k-points, 257 bands, k·p interpolation between the k-points, spin-polarised): 5.9 min on 16 vCPUs (Intel Xeon).", "r²SCAN single point with independent-particle optics (32 atoms, 108 k-points, 1 k-point for the optics, 80 empty bands, spin-polarised): 90 s on 16 vCPUs (Intel Xeon).", "Together these used 3.6 vCPU-hours."]}}